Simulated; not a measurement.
{"formula": "SrAu4Al2", "space_group": "I4/mmm", "property": "Bader charges", "method": {"name": "r²SCAN, with Bader's analysis of the density", "program": "our DFT code", "known_error": "In our tests on over 100 crystals, our DFT code's and VASP's mean charges of an element differed by 0.01 e in the median, and by about 0.3 e at most, in perchlorates, where our DFT code's match a calculation with all the electrons."}, "notes": ["A Bader charge is not an oxidation state: in a salt it's usually smaller, and in an alloy it also counts how the atoms share the space.", "Our own script averages the atoms' charges, and gives any maximum of the density on a bond between two like atoms of a non-metal or metalloid to those atoms.", "Electrons between the atoms, as in an electride, count as an atom's unless the density has a maximum there.", "The values leave out spin–orbit coupling."], "values": {"mean_charges_e": {"Sr": 1.42, "Au": -1.02, "Al": 1.34}, "mean_basin_volumes_Å3": {"Sr": 16.2, "Au": 24.1, "Al": 10.3}}, "structure": {"cell": {"a": 6.971, "c": 5.487}, "sites": [["Sr", "2a", 0, 0, 0], ["Au", "8h", 0.3, 0.3, 0], ["Al", "4d", 0, 0.5, 0.25]], "relaxed_in": "r²SCAN", "starting_structure": "a calculated one from the Alexandria database"}, "ground_state": {"method": "r²SCAN", "program": "our DFT code", "energy_above_hull_meV_per_atom": 67, "magnetic_order": "none"}, "run_times": {"this_property": ["Our DFT code, r²SCAN single point with Bader charges (7 atoms, 9×9×9 k-mesh): 26 s on 4 vCPUs (Intel Xeon)."]}}